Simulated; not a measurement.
{"formula": "Sc4Cd3Al", "space_group": "P4/mmm", "property": "Bader charges", "method": {"name": "r²SCAN, with Bader's analysis of the density", "program": "our DFT code", "known_error": "In our tests on over 100 crystals, our DFT code's and VASP's mean charges of an element differed by 0.01 e in the median, and by about 0.3 e at most, in perchlorates, where our DFT code's match a calculation with all the electrons."}, "notes": ["Sites are numbered by element in the order of the structure's list, and are given only where an element's atoms differ by 0.05 e or more.", "A Bader charge is not an oxidation state: in a salt it's usually smaller, and in an alloy it also counts how the atoms share the space.", "Our own script averages the atoms' charges, and gives any maximum of the density on a bond between two like atoms of a non-metal or metalloid to those atoms.", "Electrons between the atoms, as in an electride, count as an atom's unless the density has a maximum there."], "structure": {"cell": {"a": 3.474, "c": 14.047}, "sites": [["Sc", "2g", 0, 0, 0.1283], ["Sc", "2g", 0, 0, 0.3822], ["Cd", "1c", 0.5, 0.5, 0], ["Cd", "2h", 0.5, 0.5, 0.2562], ["Al", "1d", 0.5, 0.5, 0.5]], "relaxed_in": "r²SCAN", "starting_structure": "a calculated one from the Alexandria database"}, "values": {"mean_charges_e": {"Sc": 1.41, "Cd": -1.4, "Al": -1.42}, "charges_of_unlike_sites_e": {"Sc1": 1.44, "Sc2": 1.37, "Cd1": -1.46, "Cd2": -1.37}, "mean_basin_volumes_Å3": {"Sc": 13.1, "Cd": 29.8, "Al": 27.9}}, "ground_state": {"method": "r²SCAN", "program": "our DFT code", "energy_above_hull_meV_per_atom": 4, "magnetic_order": "none"}, "run_times": {"this_property": ["Our DFT code, r²SCAN single point with Bader charges (8 atoms, 512 k-points): 23 s on 4 vCPUs (Intel Xeon)."]}}